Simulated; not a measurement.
{"formula": "C12H10N4O6", "space_group": "C2/c", "property": "band gap", "method": {"name": "HSE06, without phonons or spin–orbit coupling, but for the values that name the coupling", "program": "dft", "known_error": ""}, "notes": ["Coordinates of k are in the reciprocal axes of the conventional cell."], "values": {"band_gap_eV": 2.87, "gap_type": "direct", "valence_top_at": "zone-boundary point k = (1, 0, 0)", "conduction_bottom_at": "zone-boundary point k = (1, 0, 0)", "least_direct_gap_eV": 2.87, "band_gap_with_spin_orbit_eV": 2.87}, "structure": {"cell": {"a": 12.196, "b": 7.128, "c": 15.109, "beta": 109.29}, "sites": [["C", "8f", 0.0543, 0.0323, 0.2895], ["C", "8f", 0.1368, 0.4709, 0.468], ["C", "8f", 0.1516, 0.0364, 0.9508], ["C", "8f", 0.1605, 0.099, 0.2868], ["C", "8f", 0.2389, 0.4015, 0.6374], ["C", "8f", 0.2436, 0.4702, 0.5523], ["H", "8f", 0.0849, 0.3468, 0.4683], ["H", "8f", 0.0826, 0.4076, 0.9697], ["H", "8f", 0.1379, 0.0887, 0.0135], ["H", "8f", 0.1597, 0.3439, 0.6437], ["H", "8f", 0.1566, 0.4764, 0.4029], ["O", "8f", 0.0407, 0.1057, 0.6181], ["O", "8f", 0.087, 0.2851, 0.1556], ["O", "8f", 0.2431, 0.3404, 0.8171], ["N", "8f", 0.0533, 0.0391, 0.8738], ["N", "8f", 0.1677, 0.186, 0.2013]], "relaxed_in": "r²SCAN+rVV10", "starting_structure": "a measured one from the Crystallography Open Database"}, "ground_state": {"method": "r²SCAN+rVV10", "program": "dft", "energy_above_hull_meV_per_atom": 538, "band_gap_eV": 1.99, "magnetic_order": "none"}, "notes_on_the_results": {"notes": ["The valence bands are as high at a point near k = (1, 0.27, 0), to within 0.01 eV.", "Spin–orbit coupling doesn't change the gap in r²SCAN on this structure, and so is taken not to change HSE06's."]}, "run_times": {"this_property": ["HSE06 single point with band energies (64 atoms, 15 k-points, bands at 6 k-points): 33 s on 16 vCPUs (AMD EPYC).", "r²SCAN single point, 2 runs (64 atoms): 6 s (15 k-points) and 13 s (72 k-points) on 16 vCPUs (AMD EPYC).", "r²SCAN single point with band energies, 2 runs (64 atoms, 15 k-points): 9 s (bands at 15 k-points) and 15 s (bands at 53 k-points) on 16 vCPUs (AMD EPYC).", "r²SCAN+SOC single point with band energies (64 atoms, 15 k-points, with a search for the band edges over many further k-points): 25 s on 16 vCPUs (AMD EPYC).", "Together these used 27 vCPU-minutes.", "Of these, the runs added for a study of the band edges with spin–orbit coupling (methods run: r²SCAN, r²SCAN+SOC) used 18 vCPU-minutes.", "A calculation may also rest on runs that weren't added for it."]}}